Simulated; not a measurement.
{"formula": "FePS", "space_group": "P2_1/c", "property": "point defect", "of": {"defect": "Cl on S's site"}, "method": {"name": "HSE06 supercell at one k-point, with the atoms held where r²SCAN left them after a search in PBEsol, and corrected for its size", "program": "VASP 6.6.1, with our DFT code for the band gap and the permittivities, and pydefect 0.10.1 for the correction", "known_error": "Twenty donors' levels were 0.13 eV from measured ones on average, but the eight deeper than 0.1 eV were 0.3 off and the worst 1.2."}, "notes": ["Charges from +1 to −1 were calculated, in a supercell of 72 atoms whose images lie 10.5 Å apart. There, at one mean-value k-point, away from Γ, VASP relaxed ten defect structures with PBEsol, and then, with r²SCAN, the best at each charge that the defect held. A relaxation stops, often at its first step in the second functional, once it is predicted to gain under 4 meV more in the first or 8 meV in the second, and that gain is counted. One that runs out of steps may have up to 50 meV left. The size correction (after Kumagai and Oba) uses a static permittivity of 27 to 31 by axis.", "HSE06 may make the gap of a non-magnetic compound of Fe far too wide, as it does pyrite's by over 1 eV, so levels may lie nearer one edge or both than is given."], "caution": "Some of these results are doubtful; see the notes after them.", "values": {"host_band_gap_eV": 1.2, "stable_charges": null, "transition_levels": null}, "structure": {"cell": {"a": 5.5, "b": 5.489, "c": 5.544, "beta": 111.11}, "sites": [["Fe", "4e", 0.2235, 0.0008, 0.2075], ["P", "4e", 0.3524, 0.6264, 0.1266], ["S", "4e", 0.1596, 0.1255, 0.8162]], "relaxed_in": "r²SCAN", "starting_structure": "a calculated one from the Materials Project"}, "ground_state": {"method": "r²SCAN", "program": "our DFT code", "energy_above_hull_meV_per_atom": 37, "magnetic_order": "none"}, "notes_on_the_results": {"notes": ["VASP then ran HSE06 on three of the defect's structures and on the perfect cell, with the atoms held. Those are the states that were stable in r²SCAN or might become so, and the hybrid hasn't tested any other charge. The valence-band top is the perfect cell's highest level, moved by r²SCAN's step from its k-point to the true top, and the gap of 1.2 eV is HSE06's by our DFT code.", "The defect seems to be neutral at every Fermi level, with no level found in the gap. No positive state was found to be stable in the gap. No negative state was found to be stable in the gap.", "Counting from the valence-band top, the study from r²SCAN's energies, in the same gap, has (+1/0) at 0.74 eV.", "At a charge of 0, with one unpaired electron, it has 3 Fe at 2.24 Å and 1 P at 2.42 Å, where S had 3 Fe at 2.19 Å and 1 P at 2.22 Å.", "At a charge of 0, HSE06 leaves a force of 1.3 eV/Å, net of any in the perfect cell, on an atom, so that state might gain up to some tenths of an eV by relaxing. At a charge of 0 a carrier has a wide orbital, which in so small a cell gains up to 0.14 eV too much by exchange with itself, so it may be bound that much less.", "At a charge of 0 the host's own atoms have taken moments in the hybrid, which the runs without spin lack. That can make it far too stable, so these levels and energies can't be trusted.", "In our runs such a defect very seldom keeps an odd electron at every Fermi level, so another stable charge and its level may well have been missed. Only the nearest neighbours are listed, so longer bonds may be left out.", "The remaining notes are on the crystal's structure and ground state.", "The crystal lies 37 meV per atom above another structure of this formula, one from our own calculations in space group P2_1/c too but with its atoms arranged differently.", "At its size, the gap in r²SCAN is typically 20 to 40% too narrow, by our tests, and can be under half the real one."]}, "run_times": {"this_property": ["Our DFT code, r²SCAN single point (12 atoms, 72 k-points): 7 s on 4 vCPUs (AMD EPYC).", "Our DFT code, HSE06 single point with band energies (12 atoms, 96 k-points, bands at 4 k-points): 2.2 min on 16 vCPUs (AMD EPYC).", "Our DFT code, r²SCAN single point with band energies (12 atoms, 144 k-points, bands at 4 k-points): 12 s on 4 vCPUs (AMD EPYC).", "Our DFT code, r²SCAN DFPT Γ-point phonons, permittivity and Born charges with their ground state (12 atoms, 150 k-points, further k-points of its own for the field's response): 37 s on 16 vCPUs (AMD EPYC).", "pydefect, finite-size charge corrections, 12 runs: 2 to 3 s each on 4 vCPUs (AMD EPYC), summing to 31 s.", "Its runs, timed or not, include those on the perfect crystal, and the semilocal search for the defect's structures."]}}